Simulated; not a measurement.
{"formula": "Ta2VSe4S2", "space_group": "R3m", "property": "relaxed structure and formation energy", "method": {"name": "r²SCAN+rVV10", "program": "dft", "known_error": "On layered crystals in our tests, it missed measured formation enthalpies by 0.08 eV per atom and volumes by 1.9% on average. Its competing phases and elements may have used any of our builds. Put on one zero, their energies agreed within 0.13 meV per atom in nine of ten, but about one magnetic run in fifty ended in another state."}, "notes": ["A learned potential took the relaxation's first steps, and DFT finished it. No distortion of lower symmetry was looked for, except any that an order of spins or orbitals brings, so the crystal may be unstable against one.", "The values with spin–orbit coupling rest on a further run, with no atom moved and the spins started along c. All the others leave it out.", "The hull is built from a list of measured and predicted phases of these elements, in the same method. Most of those were relaxed by a learned potential and then loosely by DFT, which in a few left the potential's cell as it was.", "In our tests the cohesive energies of 22 transition metals missed by 0.4 eV per atom on average, and a compound carries its elements' errors in proportion.", "The states at the Fermi level are averaged over about 0.1 eV.", "A label such as Ta1 counts that element's sites, in the structure's order.", "The formation energy is relative to bcc Ta, bcc V, trigonal Se and orthorhombic S₈.", "Our list of phases has no other structure of this formula, so none was compared.", "Without a U, r²SCAN+rVV10 can turn an insulating sulfide or selenide with moments into a metal, as r²SCAN did GaV₄S₈ in our tests, though most such metals had no gap in HSE06 either.", "r²SCAN+rVV10 can give a metal moments that are too large, or that the real one lacks, and can choose the wrong order."], "caution": "Some of these results are doubtful; see the notes after them.", "structure": {"cell": {"a": 3.381, "c": 56.803}, "sites": [["Ta", "3a", 0, 0, 0], ["Ta", "3a", 0, 0, 0.4492], ["V", "3a", 0, 0, 0.224], ["Se", "3a", 0, 0, 0.086], ["Se", "3a", 0, 0, 0.1455], ["Se", "3a", 0, 0, 0.3036], ["Se", "3a", 0, 0, 0.3631], ["S", "3a", 0, 0, 0.8654], ["S", "3a", 0, 0, 0.9158]], "relaxed_in": "r²SCAN+rVV10", "before_relaxation": {"source": "a calculated one from the Alexandria database", "space_group": "P3m1", "cell": {"a": 3.39, "c": 21.055}, "sites": [["Ta", "1a", 0, 0, 0], ["Ta", "1b", "1/3", "2/3", 0.3371], ["V", "1a", 0, 0, 0.653], ["Se", "1a", 0, 0, 0.2559], ["Se", "1a", 0, 0, 0.4181], ["Se", "1b", "1/3", "2/3", 0.0811], ["Se", "1b", "1/3", "2/3", 0.919], ["S", "1b", "1/3", "2/3", 0.5845], ["S", "1b", "1/3", "2/3", 0.7215]]}}, "values": {"formation_energy_eV_per_atom": -0.939, "energy_above_hull_meV_per_atom": 99, "cohesive_energy_eV_per_atom": 5.22, "band_gap_eV": 0.0, "states_at_fermi_level_per_eV_per_atom": 0.34, "unenhanced_sommerfeld_coefficient_mJ_per_K2_per_mol_of_atoms": 0.79, "density_g_per_cm3": 7.02, "volume_Å3_per_atom": 20.83, "magnetic_order": "ferromagnetic", "kind_of_order_is_decided_in_this_method": false, "net_moment_μB_per_formula_unit": 2.62, "formation_energy_with_spin_orbit_eV_per_atom": -0.938, "band_gap_with_spin_orbit_eV": 0.0, "states_at_fermi_level_with_spin_orbit_per_eV_per_atom": 0.38, "dimensions_of_bonding": 2, "is_polar": true, "nearest_neighbours_Å": {"V–S": 2.42, "Ta–Se": 2.58}, "neighbours": {"Ta1 and Ta2": "6 Se at 2.58 to 2.59 Å and 6 Ta at 3.38 Å [TaSe₆ trigonal prism]", "V": "6 S at 2.42 Å [VS₆ trigonal prism]", "Se1, Se2, Se3 and Se4": "3 Ta at 2.58 to 2.59 Å", "S1 and S2": "3 V at 2.42 Å"}, "shortest_distances_of_other_pairs_Å": {"V–V": 3.38}, "lowest_mixture_of_other_formulas": [{"formula": "TaSe3", "space_group": "P2_1/m", "share_of_atoms": 0.407, "formation_energy_eV_per_atom": -0.762, "structure_is_from": "the Materials Project"}, {"formula": "Ta3VS6", "space_group": "P6_322", "share_of_atoms": 0.37, "formation_energy_eV_per_atom": -1.376, "structure_is_from": "the Materials Project"}, {"formula": "V5Se8", "space_group": "C2/m", "share_of_atoms": 0.181, "formation_energy_eV_per_atom": -0.987, "structure_is_from": "the Materials Project"}, {"formula": "Ta2VSe6", "space_group": "C2/m", "share_of_atoms": 0.042, "formation_energy_eV_per_atom": -0.933, "structure_is_from": "Alexandria"}], "energy_above_that_mixture_meV_per_atom": 99}, "notes_on_the_results": {"notes": ["The crystal's relaxation moved far from the starting structure.", "The crystal's relaxation began in space group P3m1 with 9 atoms in the primitive cell, and didn't keep that symmetry.", "Through its 6 Se, each Ta shares edges with 6 Ta. Through its 6 S, V shares edges with 6 V.", "The strongest bonds, judged by their lengths, form layers, and the shortest contact between those is Se–S at 3.60 Å.", "The magnetic order is undecided, since the lowest states are too close to rank with confidence.", "The starting structure's symmetry leaves electrons in a partly filled degenerate level, so strains that split it were tried too, and led to this state."]}, "run_times": {"relaxation_and_ground_state": ["The learned potential PET-OMat, first guess at the structure, which DFT may not use (9 atoms): 14 s on 4 vCPUs (AMD EPYC).", "r²SCAN+rVV10 single point, 10 runs (9 atoms): from 10 s (225 k-points, light settings) to 25 s (242 k-points, spin-polarised, light settings) on 4 vCPUs (AMD EPYC), summing to 2.9 min.", "r²SCAN+rVV10 single point, 31 runs (spin-polarised): from 8 s (9 atoms, 242 k-points, light settings) to 78 s (36 atoms, 72 k-points, light settings) on 16 vCPUs, summing to 14 min.", "r²SCAN+rVV10 relaxation, 10 runs (spin-polarised): from 25 s (9 atoms, 242 k-points, 6 steps) to 46 s (9 atoms, 480 k-points, 4 steps) on 16 vCPUs, summing to 5.6 min.", "r²SCAN+rVV10 single point with band energies (9 atoms, 480 k-points, bands at 341 k-points, spin-polarised): 58 s on 16 vCPUs (AMD EPYC).", "r²SCAN+rVV10 single point with density of states (9 atoms, 144 k-points, 1,152-point k-mesh for the density of states, spin-polarised): 39 s on 16 vCPUs (AMD EPYC).", "r²SCAN+rVV10+SOC single point with density of states (9 atoms, 144 k-points, 1,152-point k-mesh for the density of states): 1.9 min on 16 vCPUs (AMD EPYC).", "Together these used 6.4 vCPU-hours."]}}